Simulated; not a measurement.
{"formula": "C9H6CoN6O2", "space_group": "C2/m", "property": "magnetic ground state among collinear orders", "method": {"name": "r²SCAN+rVV10", "program": "dft", "known_error": "On insulators without a U in our tests, it told rightly whether a magnet has a net moment or is an antiferromagnet in 124 of 135, missed measured ordered moments by 0.4 μB on average, and gave an order to 9 of 22 that really have none. Its competing phases and elements may have used one too. Put on one zero, their energies agreed within 0.13 meV per atom in nine of ten, but about one magnetic run in fifty ended in another state."}, "notes": ["The moments are spins alone, and a site's is that within a sphere whose radius is about 0.4 of its atom's shortest bond.", "A label such as N4 counts that element's sites, in the structure's order.", "r²SCAN makes azides too stable beside N₂. So an azide can seem stable though the real one would release energy by giving off N₂.", "Without a U, the gap in r²SCAN+rVV10 of a compound with moments on an open d shell can be several times too narrow."], "caution": "Some of these results are doubtful; see the notes after them.", "structure": {"cell": {"a": 14.228, "b": 7.04, "c": 11.25, "beta": 117.32}, "sites": [["Co", "4e", 0.25, 0.25, 0], ["C", "4i", 0.1247, 0, 0.3659], ["C", "4i", 0.1312, 0, 0.6169], ["C", "4i", 0.1443, 0, 0.7567], ["C", "8j", 0.1238, 0.1719, 0.4267], ["C", "8j", 0.1272, 0.1705, 0.5517], ["C", "8j", 0.1454, 0.1535, 0.1788], ["O", "8j", 0.151, 0.1596, 0.811], ["N", "4i", 0.1324, 0, 0.244], ["N", "4i", 0.3393, 0, 0.0259], ["N", "4i", 0.4301, 0, 0.1082], ["N", "4i", 0.4827, 0, 0.8114], ["N", "8j", 0.1646, 0.0976, 0.0814], ["H", "8j", 0.12, 0.3055, 0.3773], ["H", "8j", 0.1272, 0.3027, 0.6012], ["H", "8j", 0.1389, 0.2993, 0.2028]], "relaxed_in": "r²SCAN+rVV10", "starting_structure": "a measured one from the Crystallography Open Database"}, "values": {"magnetic_order": "ferromagnetic", "kind_of_order_is_decided_in_this_method": false, "net_moment_μB_per_formula_unit": 3.0, "magnetisation_T": 0.14, "site_moments_μB": {"Co": 2.51, "O": 0.04, "N4": 0.04}, "list_of_orders": [{"order": "spins opposed in none of the Co–Co pairs at 3.52 Å, all at 7.11 Å and all at 10.18 Å", "energy_meV_per_magnetic_atom": -0.3}, {"order": "spins opposed in none of the Co–Co pairs at 3.52 Å, all at 7.11 Å and none at 10.18 Å", "energy_meV_per_magnetic_atom": -0.2}, {"order": "parallel spins", "energy_meV_per_magnetic_atom": 0}, {"order": "spins opposed in none of the Co–Co pairs at 3.52 Å, none at 7.11 Å and all at 10.18 Å", "energy_meV_per_magnetic_atom": 0.0}, {"order": "spins opposed in all of the Co–Co pairs at 3.52 Å, none at 7.11 Å and none at 10.18 Å", "energy_meV_per_magnetic_atom": 22}]}, "ground_state": {"method": "r²SCAN+rVV10", "program": "dft", "energy_above_hull_meV_per_atom": 270}, "notes_on_the_results": {"notes": ["By their coarse meshes of k-points, the list's energies can be several meV off.", "The magnetic order is undecided, since the lowest states are too close to rank with confidence. One of them has opposed spins and no net moment, and the values are for another.", "No state is clearly lower than this one, of those found from ten collinear starts. The list's distances and energies, per Co, are from rougher runs with fewer k-points, on the structure relaxed from parallel spins. With the full k-points, and relaxed only where that promised a gain, the best other state lies 0.3 meV per Co lower. That is so slight that parallel spins are shown by convention. The list leaves out further states, from +11.0 up."]}}